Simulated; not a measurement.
{"formula": "V4Ge2CN", "space_group": "P-3m1", "property": "magnetic ordering temperature, exchange couplings and magnons", "method": {"name": "r²SCAN linear response, with a classical Monte Carlo", "program": "The DFT code and UppASD 6.0.2"}, "notes": ["The spins are turned slightly, with all the electrons free to relax, and the energy is mapped on E = −Σ J e·e over pairs of unit vectors, so a positive J favours parallel spins.", "The Curie–Weiss temperature is much rougher than an ordering temperature, and can have the wrong sign where couplings compete.", "A coupling's neighbours are the number of such pairs that an atom of its first site has, on average.", "An element's sites are numbered as they come in the structure."], "caution": "Some of these results are doubtful; see the notes after them.", "values": {"neel_temperature_K": 238, "mean_field_temperature_K": 397, "curie_weiss_temperature_K": -585, "model_keeps_the_order": true, "magnon_bandwidth_meV": 186, "fastest_magnon_speed_km_per_s": 68, "mean_spins_with_what_they_induce_μB": {"V2": 1.07}, "chief_couplings": [{"pair": "V2–V2", "distance_Å": 2.7, "neighbours": 3, "spins": "opposed", "J_meV": -31.4}, {"pair": "V2–V2", "distance_Å": 3.0, "neighbours": 6, "spins": "parallel", "J_meV": -4.0}, {"pair": "V2–V2", "distance_Å": 4.03, "neighbours": 3, "spins": "opposed", "J_meV": -6.3}, {"pair": "V2–V2", "distance_Å": 5.03, "neighbours": 6, "spins": "opposed", "J_meV": -2.7}, {"pair": "V2–V2", "distance_Å": 5.2, "neighbours": 6, "spins": "parallel", "J_meV": -0.7}, {"pair": "V2–V2", "distance_Å": 6.58, "neighbours": 6, "spins": "opposed", "J_meV": 1.0}, {"pair": "V2–V2", "distance_Å": 10.64, "neighbours": 3, "spins": "opposed", "J_meV": -0.9}]}, "structure": {"cell": {"a": 2.999, "c": 12.129}, "sites": [["V", "2d", "1/3", "2/3", 0.0875], ["V", "2d", "1/3", "2/3", 0.4147], ["Ge", "2d", "1/3", "2/3", 0.7499], ["C", "1a", 0, 0, 0], ["N", "1b", 0, 0, 0.5]], "relaxed_in": "r²SCAN", "starting_structure": "a calculated one, made by putting other elements into a structure from the Materials Project or the Crystallography Open Database and relaxing it with the learned potential PET-OMat"}, "ground_state": {"method": "r²SCAN", "program": "dft", "energy_above_hull_meV_per_atom": 37, "magnetic_order": "antiferromagnetic"}, "notes_on_the_results": {"notes": ["The state that began with all its spins parallel has lost its moments, and lies 13 meV per spin above this order in r²SCAN, which is far less than parallel spins do in the model. So its spins don't follow the model, and none of these values can be relied on.", "In this calculation it is a metal. The moment on V1 (0.23 μB) counts as induced, and not as a spin. Induced moments are by Hirshfeld's partitioning.", "All of one atom's couplings add up to: V2 +103 meV. In such a sum each counts as positive where it favours this order. The model fades them out between 12 and 24 Å, and each sum is of the faded ones, though the chief couplings are given whole. In the model, parallel spins lie 127 meV per spin above this order, with the structure held.", "In the model this order is stable against every small turn, so no spiral, canting or other order lies lower.", "In one direction its order has next to no stiffness, since its layers or chains are hardly coupled or since couplings cancel, and a lone layer or chain of such spins never quite orders. So the Monte Carlo's figure is only an estimate: the temperature at which the order spreads across the finite sample that was simulated, or across one of its layers. Whether and where the real crystal orders would depend on its anisotropy and on quantum fluctuations, which are left out. Couplings that oppose this order cancel 36% of those that favour it. The Monte Carlo's figure is sensitive to errors in that share.", "The magnons are from linear spin-wave theory without anisotropy. The long waves' speed in the slowest direction couldn't be settled. The higher magnons would be broadened by the electrons' spin flips. The model holds these small moments at a fixed size, so its magnons may be far off.", "The response is on a k-mesh of 1,156 points, with a smearing of 0.1 eV.", "Moments this small change their size as they turn, which the model leaves out, so the temperatures may be wrong by a factor of two or more.", "A metal's distant couplings converge slowly. In our test on 142 metals of up to 16 atoms, by the force theorem, a k-mesh 1.5 times as fine, with the couplings faded out by 36 Å, changed the mean-field temperature by a median 1%. It changed those stiffnesses and magnon speeds that we would give as values by a median 3%, and one in ten by over 14%, and it reversed the order's stability against small turns in 9 of the metals.", "The remaining notes are on the crystal's structure and ground state.", "DFT often gives a metal weak moments that the real one lacks, so this one's may not be real."]}, "run_times": {"this_property": ["r²SCAN single point (8 atoms, 225 k-points, spin-polarised, light settings): 10 s on 4 vCPUs (AMD EPYC).", "r²SCAN single point with exchange couplings (8 atoms, 1,156 k-points, spin-polarised): 13 min on 8 vCPUs (Intel Xeon).", "UppASD, classical Heisenberg Monte Carlo temperature scan with the model's ground state and spin waves (2 spins and 1,163 couplings per cell, supercells of some thousands of spins): 6.2 min on 4 vCPUs (AMD EPYC).", "Together these used 2.2 vCPU-hours."]}}